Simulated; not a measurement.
{"material": "amorphous SiO₂/largely crystalline HfO₂ with an oxide layer of 75% Ta and 25% Pr", "family": "dipole layers between amorphous silica and largely crystalline hafnia", "design": {"dopant": "Pr", "codopant": "Ta", "share": 75}, "added_cations_1e14_per_cm2": {"Pr": 1.81, "Ta": 5.44}, "method": "Learned potentials made this structure. NEP89 quenched the two films, and PET-MAD relaxed them, and then, with every mass set to 25 u, melted the middle of the stack at 5000 K, held it at 3200 K for 4.5 ps, cooled it to 1400 K in 9 ps and then to 100 K, and relaxed it. r²SCAN in our DFT code at 500 eV (PAW, Γ point, dipole correction) then relaxed it for up to 12 steps, towards 0.12 eV/Å. Atoms tagged 0 stayed where the potentials put them, and those tagged 2 moved as one body. The undoped stacks' and crystalline oxides' values were calculated beforehand in our DFT code, with the same PAW files. A threshold shift is the vacuum step of a blank, which is the same stack with a layer of HfO₂, less this stack's. The learned potential is poor for open 4f shells, so it melted La in place of Pr, and only the DFT relaxation tells the two apart. There Pr is trivalent, with its 4f electrons held in the core, so their levels are left out of the gap.", "check_against_measurements": "This method missed its check: for six elements, differences between mean shifts were 0.32 V off, where 0.25 was allowed and predicting no change gives 0.44. That supports a large change's direction, and not its size. The other quantities are unchecked. No measured shift was compared for Pr.", "limits": "There is no silicon channel, gate metal or fixed charge, and the layer was put at the interface by hand. The potentials have no explicit long-range electrostatics. PET-MAD's energies favour large dipoles more than r²SCAN's do, so it probably exaggerates differences between layers. The slab's free faces can set its gap. The melt's height is fixed by an assumed volume for each oxide, which the added thickness mostly repeats.", "note": "This is one small glass. Its step scatters from glass to glass by 0.6 to 1.2 V, depending on the layer, so only the mean of many is a prediction. A state's shares are as our DFT code divides it among the atoms, and another division would give other shares.", "caution": "Some of these results are doubtful; see the notes after them.", "zero_of_the_shifts": "The blank only adds HfO₂ to HfO₂, which should shift nothing, yet its vacuum step lies 0.26 ± 0.05 V from that of the stack with no layer, for an unknown cause. So the zero of these shifts is unsure by about that much, and those from the blank were mostly more negative than the measured ones. This layer's mean shift is negative from the blank and positive from the stack with no layer, so the calculation doesn't show which way it moves a threshold.", "threshold_shift_of_all_cells_V": {"mean": -0.26, "standard_error": 0.074, "cells": 127, "mean_from_the_stack_with_no_layer": 0.009}, "r2SCAN": {"vacuum_step_hafnia_less_silica_eV": -1.709, "slab_gap_eV": 3.81, "highest_filled_state_shares": {"Si": 0.04, "O": 0.94, "Hf": 0.0, "Ta": 0.0, "Pr": 0.02}, "lowest_empty_state_shares": {"Si": 0.0, "O": 0.34, "Hf": 0.07, "Ta": 0.58, "Pr": 0.01}, "threshold_shift_V": -0.123, "largest_force_left_eV_per_angstrom": 0.08, "dopants": {"Pr": {"effective_coordination_number": 5.57, "oxygen_bond_angstrom": 2.432, "share_of_its_oxygens_on_Si": 0.36, "share_of_its_oxygens_on_Hf": 0.36}, "Ta": {"effective_coordination_number": 4.96, "oxygen_bond_angstrom": 1.931, "share_of_its_oxygens_on_Si": 0.22, "share_of_its_oxygens_on_Hf": 0.43}}, "Si_O_Si_bridges": 44, "oxygens_on_one_Si": 8, "O_O_bonds": 0}, "structure_from_the_learned_potentials": {"cell_angstrom": [10.5, 10.5, 30.0], "elements": "Si O O O O Si O Si O O O O O O O O Si O O O O Si Si O Si Si Si Si O O O O O O O O O Si O O O Si Si O O O Si O Si Si Si Si O O Si O O O O O O O Si Si O O Si Si O Si O O Hf O O O Hf O O Hf O Hf Hf Hf O O O Hf Hf Hf O O O O O O O O O O O Hf O Hf Hf O O O Hf Hf O Hf O Hf O O O O O Hf Hf O O O O O Hf O O O O Hf Hf O Hf O O O O O O O Hf Hf Ta Ta O O O O O O O Ta O O O O O Pr O O O O O Ta Ta Ta O Pr", "tags": "11111001100110100000000001110111011111111100100110011011011010110000000121211111112121121212121212212222112111111121222221222111221221112222122211111111111111111111111111", "positions_angstrom": [[2.512, 9.66, 11.168], [4.133, 1.837, 12.258], [9.312, 1.172, 11.618], [2.164, 8.049, 11.256], [3.909, 10.204, 10.526], [8.188, 0.898, 6.963], [1.486, 5.811, 5.314], [3.766, 0.678, 13.374], [7.934, 5.064, 12.094], [5.612, 6.841, 7.311], [10.018, 4.666, 8.574], [8.387, 3.297, 10.255], [3.683, 5.865, 11.378], [2.063, 1.444, 7.934], [8.744, 9.251, 10.548], [3.98, 1.221, 5.986], [5.26, 0.381, 6.556], [0.76, 6.857, 7.63], [5.217, 0.581, 8.157], [10.128, 4.132, 6.067], [8.543, 2.496, 7.29], [6.962, 6.324, 8.109], [1.515, 7.2, 6.224], [6.756, 0.891, 6.151], [4.861, 9.972, 9.265], [2.175, 6.417, 11.212], [9.714, 2.454, 10.743], [0.637, 4.25, 13.014], [9.312, 0.175, 5.989], [3.224, 1.404, 14.707], [5.913, 6.344, 12.764], [5.918, 3.607, 11.149], [3.102, 7.544, 6.437], [1.231, 5.75, 12.4], [5.178, 10.476, 13.809], [2.661, 10.187, 12.701], [6.258, 9.444, 9.871], [4.437, 5.755, 12.806], [1.416, 10.36, 10.204], [10.476, 1.834, 9.418], [6.823, 5.464, 9.543], [6.669, 0.636, 13.752], [1.259, 4.335, 6.028], [4.125, 8.691, 8.572], [1.585, 5.817, 9.857], [7.865, 5.227, 7.244], [2.407, 1.551, 6.304], [9.981, 9.363, 12.84], [7.301, 5.818, 13.426], [0.943, 5.465, 8.451], [9.067, 4.085, 7.323], [7.741, 9.173, 9.293], [6.453, 2.216, 13.342], [0.387, 9.993, 7.853], [8.925, 10.122, 11.937], [0.118, 3.442, 11.689], [1.448, 0.438, 5.608], [7.471, 10.275, 12.665], [7.431, 3.108, 17.082], [7.754, 7.709, 8.542], [7.358, 6.223, 17.141], [8.077, 10.421, 8.308], [7.286, 4.408, 10.727], [5.282, 2.947, 12.48], [0.643, 8.482, 5.671], [5.111, 9.277, 6.232], [0.287, 9.986, 6.23], [4.492, 8.036, 7.115], [2.027, 2.975, 5.57], [0.948, 0.635, 8.855], [1.867, 4.512, 7.531], [2.637, 5.081, 15.519], [8.395, 9.752, 23.147], [8.672, 4.525, 19.018], [4.514, 9.745, 24.633], [6.222, 1.016, 19.027], [10.048, 1.019, 20.486], [3.413, 1.062, 19.071], [7.258, 9.389, 17.144], [2.134, 6.228, 19.301], [3.4, 2.761, 20.967], [4.681, 7.977, 20.607], [0.56, 0.99, 24.244], [2.16, 9.899, 19.3], [7.28, 1.003, 22.864], [8.656, 6.182, 21.017], [0.642, 9.729, 20.728], [5.812, 0.998, 24.258], [7.416, 6.149, 19.329], [3.152, 6.236, 23.153], [0.878, 1.064, 18.977], [1.706, 9.738, 24.672], [8.625, 9.882, 20.908], [4.515, 6.24, 24.635], [5.915, 6.238, 20.683], [1.707, 6.235, 24.672], [2.035, 9.626, 17.344], [6.96, 6.252, 24.686], [1.71, 2.737, 24.671], [8.429, 7.954, 19.213], [4.565, 4.495, 22.67], [0.563, 7.988, 24.248], [4.561, 0.993, 22.672], [0.562, 4.488, 24.247], [2.1, 2.754, 19.165], [5.927, 2.835, 20.714], [4.518, 2.747, 24.627], [0.8, 4.544, 18.802], [7.298, 2.768, 19.184], [9.972, 8.009, 20.551], [0.659, 6.276, 20.728], [4.781, 1.033, 20.549], [2.219, 6.786, 17.323], [10.064, 4.507, 20.52], [9.808, 1.002, 22.66], [3.322, 4.532, 19.062], [9.812, 7.997, 22.665], [4.565, 7.988, 22.675], [9.765, 9.752, 24.618], [5.811, 4.498, 24.26], [8.398, 6.251, 23.153], [3.402, 6.195, 21.03], [7.283, 8.0, 22.867], [6.96, 2.749, 24.68], [6.957, 9.749, 24.677], [5.873, 7.879, 18.73], [4.72, 4.49, 20.518], [5.899, 9.641, 20.675], [2.034, 0.988, 22.856], [9.766, 6.246, 24.626], [8.637, 2.634, 20.826], [8.396, 2.752, 23.149], [3.151, 9.739, 23.154], [1.725, 3.37, 13.824], [7.323, 9.748, 19.268], [1.795, 8.041, 15.199], [9.809, 4.5, 22.664], [2.038, 7.987, 22.863], [7.282, 4.505, 22.869], [2.034, 4.488, 22.858], [0.695, 2.805, 20.722], [9.768, 2.748, 24.62], [5.813, 7.995, 24.262], [3.15, 2.74, 23.149], [8.796, 0.623, 16.565], [0.784, 8.29, 16.885], [4.983, 6.045, 16.536], [8.095, 7.052, 14.005], [1.984, 2.862, 16.968], [7.524, 0.652, 15.146], [6.074, 4.483, 18.752], [9.924, 9.645, 16.365], [10.107, 4.8, 14.129], [6.229, 4.458, 16.457], [4.523, 4.179, 13.285], [4.745, 3.4, 16.051], [3.651, 6.713, 13.821], [3.205, 8.038, 19.31], [4.651, 8.38, 16.039], [10.307, 7.379, 13.814], [3.442, 9.831, 21.045], [9.812, 2.042, 16.221], [6.959, 4.813, 14.735], [8.677, 0.849, 18.604], [10.174, 6.789, 16.276], [6.199, 7.818, 16.892], [3.3, 6.874, 15.692], [2.898, 3.171, 15.403], [0.618, 7.984, 18.831], [10.117, 4.47, 16.538]]}, "structure_after_r2SCAN": {"cell_angstrom": [10.5, 10.5, 30.0], "elements": "Si O O O O Si O Si O O O O O O O O Si O O O O Si Si O Si Si Si Si O O O O O O O O O Si O O O Si Si O O O Si O Si Si Si Si O O Si O O O O O O O Si Si O O Si Si O Si O O Hf O O O Hf O O Hf O Hf Hf Hf O O O Hf Hf Hf O O O O O O O O O O O Hf O Hf Hf O O O Hf Hf O Hf O Hf O O O O O Hf Hf O O O O O Hf O O O O Hf Hf O Hf O O O O O O O Hf Hf Ta Ta O O O O O O O Ta O O O O O Pr O O O O O Ta Ta Ta O Pr", "tags": "11111001100110100000000001110111011111111100100110011011011010110000000121211111112121121212121212212222112111111121222221222111221221112222122211111111111111111111111111", "positions_angstrom": [[2.502, 9.723, 11.177], [4.01, 1.965, 12.161], [9.285, 1.242, 11.563], [2.106, 8.12, 11.271], [3.908, 10.217, 10.527], [8.188, 0.898, 6.963], [1.486, 5.811, 5.314], [3.703, 0.827, 13.317], [7.901, 5.024, 11.985], [5.612, 6.841, 7.311], [10.018, 4.666, 8.574], [8.316, 3.274, 10.134], [3.664, 5.957, 11.202], [2.063, 1.444, 7.934], [8.76, 9.269, 10.526], [3.98, 1.221, 5.986], [5.26, 0.381, 6.556], [0.76, 6.857, 7.63], [5.217, 0.581, 8.157], [10.128, 4.132, 6.067], [8.543, 2.496, 7.29], [6.962, 6.324, 8.109], [1.515, 7.2, 6.224], [6.756, 0.891, 6.151], [4.861, 9.972, 9.265], [2.154, 6.498, 11.157], [9.67, 2.491, 10.643], [0.56, 4.326, 12.874], [9.312, 0.175, 5.989], [3.203, 1.587, 14.649], [5.927, 6.446, 12.469], [5.817, 3.648, 10.968], [3.102, 7.544, 6.437], [1.218, 5.822, 12.341], [5.128, 10.63, 13.694], [2.616, 10.293, 12.691], [6.256, 9.438, 9.866], [4.449, 5.894, 12.608], [1.406, 10.405, 10.214], [10.456, 1.843, 9.357], [6.789, 5.488, 9.51], [6.61, 0.786, 13.562], [1.259, 4.335, 6.028], [4.125, 8.691, 8.572], [1.528, 5.869, 9.849], [7.865, 5.227, 7.244], [2.407, 1.551, 6.304], [9.949, 9.499, 12.828], [7.275, 5.925, 13.21], [0.943, 5.465, 8.451], [9.067, 4.085, 7.323], [7.738, 9.172, 9.284], [6.384, 2.351, 13.14], [0.387, 9.993, 7.853], [8.896, 10.196, 11.884], [0.051, 3.541, 11.543], [1.448, 0.438, 5.608], [7.404, 10.36, 12.528], [7.382, 3.438, 16.862], [7.754, 7.709, 8.542], [7.229, 6.531, 16.897], [8.077, 10.421, 8.308], [7.234, 4.388, 10.626], [5.177, 3.061, 12.322], [0.643, 8.482, 5.671], [5.111, 9.277, 6.232], [0.287, 9.986, 6.23], [4.492, 8.036, 7.115], [2.027, 2.975, 5.57], [0.948, 0.635, 8.855], [1.867, 4.512, 7.531], [2.581, 5.307, 15.23], [8.183, 10.078, 22.856], [8.499, 4.851, 18.76], [4.303, 10.071, 24.343], [6.052, 1.336, 18.765], [9.862, 1.32, 20.21], [3.239, 1.387, 18.782], [7.103, 9.695, 16.897], [1.949, 6.538, 19.026], [3.204, 3.083, 20.686], [4.492, 8.294, 20.319], [0.349, 1.316, 23.954], [1.984, 10.226, 19.0], [7.068, 1.329, 22.573], [8.46, 6.503, 20.738], [0.449, 10.032, 20.427], [5.6, 1.324, 23.967], [7.235, 6.475, 19.062], [2.94, 6.562, 22.862], [0.699, 1.379, 18.708], [1.494, 10.064, 24.381], [8.425, 10.197, 20.641], [4.303, 6.565, 24.344], [5.722, 6.555, 20.406], [1.495, 6.561, 24.381], [1.911, 9.892, 17.06], [6.748, 6.577, 24.395], [1.498, 3.062, 24.38], [8.253, 8.271, 18.945], [4.353, 4.821, 22.379], [0.351, 8.314, 23.958], [4.349, 1.319, 22.382], [0.35, 4.814, 23.957], [1.916, 3.074, 18.913], [5.732, 3.155, 20.446], [4.306, 3.073, 24.336], [0.614, 4.86, 18.537], [7.13, 3.071, 18.941], [9.797, 8.318, 20.262], [0.475, 6.592, 20.471], [4.593, 1.349, 20.262], [2.128, 7.051, 17.057], [9.883, 4.833, 20.253], [9.596, 1.328, 22.37], [3.148, 4.844, 18.784], [9.6, 8.323, 22.374], [4.353, 8.314, 22.384], [9.553, 10.078, 24.328], [5.6, 4.824, 23.969], [8.186, 6.577, 22.862], [3.208, 6.511, 20.743], [7.071, 8.326, 22.577], [6.749, 3.075, 24.389], [6.746, 10.075, 24.386], [5.7, 8.192, 18.461], [4.533, 4.812, 20.237], [5.7, 9.959, 20.397], [1.822, 1.314, 22.566], [9.554, 6.572, 24.335], [8.443, 2.952, 20.558], [8.184, 3.078, 22.858], [2.939, 10.065, 22.864], [1.667, 3.448, 13.644], [7.134, 10.057, 19.003], [1.698, 8.256, 14.911], [9.598, 4.826, 22.373], [1.826, 8.312, 22.572], [7.07, 4.831, 22.578], [1.822, 4.813, 22.567], [0.495, 3.12, 20.454], [9.556, 3.074, 24.33], [5.602, 8.321, 23.971], [2.938, 3.066, 22.859], [8.713, 0.868, 16.347], [0.68, 8.533, 16.597], [4.874, 6.337, 16.308], [8.074, 7.175, 13.726], [1.791, 3.17, 16.758], [7.468, 0.882, 14.936], [5.91, 4.785, 18.483], [9.805, 9.871, 16.163], [10.018, 4.877, 13.973], [6.096, 4.74, 16.268], [4.48, 4.329, 13.124], [4.632, 3.653, 15.911], [3.702, 6.923, 13.585], [3.014, 8.355, 19.044], [4.509, 8.656, 15.76], [10.295, 7.432, 13.603], [3.241, 10.164, 20.753], [9.725, 2.277, 15.971], [6.855, 5.015, 14.552], [8.525, 1.139, 18.369], [10.104, 7.014, 15.989], [6.054, 8.123, 16.622], [3.205, 7.109, 15.419], [2.792, 3.382, 15.235], [0.442, 8.242, 18.537], [9.849, 4.674, 16.36]]}, "notes_on_the_results": {"known_limit": "Where our DFT code holds a lanthanide's 4f shell in the core, it uses pslibrary's PAW files with an added f projector. That projector was set by agreement with VASP, so a repeat in VASP isn't wholly independent. "}, "run_times": ["melt and quench of 2 cells with the learned potential PET-MAD, 64 runs (170 atoms): 3,091 to 5,997 s each on 4 vCPUs (AMD EPYC, Intel Xeon).", "r²SCAN relaxation in our DFT code, 128 runs (170 atoms): 136 to 836 s each on 16 vCPUs (AMD EPYC, Intel Xeon).", "HSE06 single point in our DFT code, 4 runs (170 atoms): 491 to 578 s each on 16 vCPUs (AMD EPYC)."]}